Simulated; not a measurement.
{"formula": "CuAgSn", "space_group": "F-43m", "property": "optical response and colour of a metal", "method": {"name": "r²SCAN", "program": "dft", "known_error": "In our tests on 21 metals, its reflectance near 633 nm missed the measured one by 4 percentage points in the median, but by 19 to 28 in copper, TiN and AuAl₂, and in an earlier test by 38 in VN."}, "notes": ["The spectrum is that of independent particles, without local fields or spin–orbit coupling. The free electrons' damping isn't calculated, but taken as 0.1 eV. The transitions between bands are smeared by 0.1 eV, and their lifetimes, which would smooth peaks and dips, are left out.", "A reflectance is a flat surface's at normal incidence, and the colour is that of its mirror reflection in daylight. They and ε are means over polarisations. The film is free-standing and has that mean ε, and the sunlight is AM1.5G. The sphere is far smaller than the wavelength, and a value for a range is a mean over photon energy. The dip is the lowest clear local minimum from 390 to 750 nm, and its place is only rough.", "r²SCAN puts the filled d bands of Cu and Ag too high, so any transitions from them begin too low, in a true metal by some tenths of an eV.", "The lowest plasmon is taken as the first energy at which ε₁ rises through zero with an ε₂ under 2, or under 5 if that zero is sharp. The strongest peak of energy loss can lie far higher. Over 8 eV ε₁ often grazes zero, so the plasmon can be many eV wide, and another zero could have counted. Its energy hasn't been tested against measurement.", "The remaining notes are on the crystal's structure and ground state.", "r²SCAN puts grey tin, the reference for Sn, about 0.1 eV per atom too far below white tin, the metal (against the real difference in Mehl et al., arXiv:2010.07168). So a metal's formation energy can be about 0.1 eV too high for each Sn atom, as our fit to measured intermetallics also finds, with a wide scatter. That changes its energy above the hull only where elemental Sn is a competing phase."], "values": {"unscreened_plasma_energy_of_free_electrons_eV": 8.36, "lowest_plasmon_eV": 11.06, "interband_onset_eV": null, "reflectance_percent": {"450 nm": 45, "550 nm": 60, "633 nm": 86, "650 nm": 89}, "permittivity_at_633_nm": {"ε1": -12, "ε2": 3.5}, "dip_in_reflectance": {"wavelength_nm": 470, "reflectance_percent": 43}, "interband_ε2": {"0.5 eV": 26, "0.75 eV": 45, "1 eV": 27, "1.25 eV": 10, "1.5 eV": 5.2, "2 eV": 3.0, "3 eV": 17, "5 eV": 3.9}, "plasmonic_quality_−ε1/ε2_at_633_nm": 3.5, "colour_CIELAB": {"L*": 83, "a*": 14, "b*": 16, "C*": 21}, "sunlight_absorbed_by_an_opaque_piece_percent": 21, "daylight_through_a_10_nm_film_percent": 50, "absorption_of_a_small_sphere_in_water_um2_per_um3": {"400 to 700 nm": 23, "700 to 1350 nm": 1.2}, "mean_interband_ε2_from_800_to_2500_nm": 24}, "structure": {"cell": {"a": 6.124}, "sites": [["Cu", "4a", 0, 0, 0], ["Ag", "4c", 0.25, 0.25, 0.25], ["Sn", "4d", 0.75, 0.75, 0.75]], "relaxed_in": "r²SCAN", "starting_structure": "a calculated one from the Open Quantum Materials Database"}, "ground_state": {"method": "r²SCAN", "program": "dft", "energy_above_hull_meV_per_atom": 86, "magnetic_order": "none"}, "notes_on_the_results": {"notes": ["The mean ε₁ first rises through zero at 2.68 eV, but with an ε₂ of 11 that is too damped to count as a plasmon. The lowest zero that is sharp, or has little loss, is the plasmon at 11.06 eV.", "Up to 8 eV, the mean ε₂ of the transitions between bands has local peaks of 51 at 0.8 eV, 17 at 3.0 eV and 4.9 at 5.5 eV. It is already over 1 at 0.3 eV, the lowest energy that is looked at, so no onset is given. A clear window, in which it stays under 1 just above the plasmon, is looked for only where the plasmon lies under 5 eV.", "Between 0.5 and 5 eV, a small sphere of it in water absorbs with its most prominent peak at 4.60 eV, where its cross-section for each volume is 135 μm² per μm³ and ε is −2.9 + 3.5i. The sphere's plasmon needs ε₁ near −3.5 and a small ε₂."]}, "run_times": {"this_property": ["r²SCAN single point with independent-particle optics (3 atoms, 1,024 k-points, 45 bands, k·p interpolation between the k-points): 26 s on 4 vCPUs (AMD EPYC)."]}}